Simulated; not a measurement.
{"formula": "Ca4Au5In", "space_group": "P4/mmm", "property": "plasma frequency and Fermi velocity", "method": {"name": "r²SCAN", "program": "The DFT code and BoltzTraP2 26.3.1", "known_error": "In our tests on 28 metals, its plasma frequencies missed the measured ones by 13% in the median and were mostly too high, most of all in the magnets Fe and FeSn, at 1.7 and 2.6 times the measured."}, "notes": ["BoltzTraP2 interpolated the bands from 1512 irreducible k-points. The sums over the Fermi surface are at 300 K, without spin–orbit coupling. The plasma frequency is Drude's, unscreened. All electrons are taken to have one mean free path λ, which isn't calculated. Correlations that make electrons heavier are left out."], "structure": {"cell": {"a": 3.586, "c": 17.781}, "sites": [["Ca", "2g", 0, 0, 0.1027], ["Ca", "2g", 0, 0, 0.3096], ["Au", "1c", 0.5, 0.5, 0], ["Au", "2h", 0.5, 0.5, 0.2045], ["Au", "2h", 0.5, 0.5, 0.4089], ["In", "1b", 0, 0, 0.5]], "relaxed_in": "r²SCAN", "starting_structure": "a calculated one from the Alexandria database"}, "values": {"plasma_frequency_eV": 5.42, "rms_fermi_velocity_1e5_m_per_s": 6.57, "resistivity_times_mean_free_path_1e-16_ohm_m2": 12.3, "lowest_plasma_frequency_eV": 4.4, "highest_plasma_frequency_eV": 5.87, "resistivity_times_mean_free_path_along_best_axis_1e-16_ohm_m2": 11.1, "resistivity_times_mean_free_path_along_worst_axis_1e-16_ohm_m2": 15.6}, "ground_state": {"method": "r²SCAN", "program": "dft", "energy_above_hull_meV_per_atom": 92, "magnetic_order": "none"}, "notes_on_the_results": {"notes": ["The plasma frequency is 5.87 eV in the ab plane and 4.40 along c, with a root mean square of 5.42. On their own k-mesh, these sums have 0.60 states per eV and atom at the Fermi level.", "The resistivity times λ is 11.1 × 10⁻¹⁶ Ω m² in the ab plane and 15.6 along c, with a harmonic mean of 12.3.", "The remaining notes are on the crystal's structure and ground state.", "Spin–orbit coupling takes the ground state's density of states at the Fermi level from 0.58 to 0.46 per eV per atom."]}, "run_times": {"this_property": ["r²SCAN single point with band energies (10 atoms, 256 k-points, bands at 45 k-points): 35 s on 4 vCPUs (Intel Xeon).", "r²SCAN single point with band energies, 9 runs (10 atoms, 256 k-points): from 11 s (bands at 108 k-points) to 41 s (bands at 320 k-points) on 16 vCPUs, summing to 3.2 min.", "BoltzTraP2, band interpolation and Boltzmann transport, 5 runs (10 atoms): from 9 s (8 bands, 45 irreducible k-points) to 22 s (8 bands, 1,512 irreducible k-points) on 4 vCPUs (AMD EPYC), summing to 66 s.", "Together these used 59 vCPU-minutes."]}}